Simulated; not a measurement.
{"formula": "Cs6HBr5", "space_group": "C2/m", "property": "orbital make-up of the electronic states", "method": {"name": "r²SCAN+rVV10, with Löwdin's projections of the states", "program": "our DFT code", "known_error": "In our tests on 61 crystals, our DFT code and VASP agreed within 0.05 eV on a centre and 1 point on a share nine times in ten, but another choice of orbitals often changes a share by 10 to 60% of itself, and typically moves a centre by 0.1 eV, or by 0.3 for an early metal's d and 0.7 for a metal's p."}, "notes": ["Our DFT code projects the states on free atoms' orbitals, made orthogonal by Löwdin's method, and our own script averages over energy, so counts and shares are approximate.", "A shell's centre is the mean energy of the middle 80% of its filled states, over all its element's atoms, and its marks are the means around their 10% and 90% points. Its count includes its share of the bonds, so a formally empty shell has one too.", "Energies are from the valence-band top, and states are counted down to −12 eV, or −17 for Cs 5p and Br 4p. A shell may have gaps between its marks, so its centre is a mean and needn't be a level. Weight in a distant band can pull a mark far out, and the centre too.", "The shares of the highest filled and the lowest empty state are means over any states that are degenerate with them. Those within 0.3 eV can differ, since a flatter band nearby can outweigh that state.", "The empty d shell of Cs isn't projected on, so the other atoms' shares take in part of that weight.", "These states are calculated without spin–orbit coupling, which would split Br 4p and Cs 5p.", "The remaining notes are on the crystal's structure and ground state.", "The gap in r²SCAN+rVV10 is typically 20 to 30% too narrow, by our tests."], "caution": "Some of these results are doubtful; see the notes after them.", "structure": {"cell": {"a": 8.706, "b": 15.068, "c": 8.694, "beta": 109.62}, "sites": [["Cs", "4i", 0.2323, 0, 0.7574], ["Cs", "8j", 0.2357, 0.1572, 0.2377], ["H", "2a", 0, 0, 0], ["Br", "2d", 0, 0.5, 0.5], ["Br", "4g", 0, 0.3353, 0], ["Br", "4h", 0, 0.1743, 0.5]], "relaxed_in": "r²SCAN+rVV10", "starting_structure": "a calculated one from the Alexandria database"}, "values": {"filled_shells": {"Cs 5p": {"electrons_per_atom": 6.0, "centre_eV": -7.99, "lower_mark_eV": -8.2, "upper_mark_eV": -7.9}, "H 1s": {"electrons_per_atom": 1.6, "centre_eV": -0.03, "lower_mark_eV": -0.1, "upper_mark_eV": 0.0}, "Br 4p": {"electrons_per_atom": 5.8, "centre_eV": -2.02, "lower_mark_eV": -2.3, "upper_mark_eV": -1.8}}, "shares_within_0.3_eV_of_the_valence_band_top_percent": {"H 1s": 79, "Br 4p": 2, "the rest": 19}, "shares_within_0.3_eV_of_the_conduction_band_bottom_percent": {"H 1s": 3, "Br 4p": 1, "the rest": 96}, "shares_of_the_highest_filled_state_percent": {"H 1s": 79, "Br 4p": 2, "the rest": 18}, "shares_of_the_lowest_empty_state_percent": {"H 1s": 13, "the rest": 87}}, "ground_state": {"method": "r²SCAN+rVV10", "program": "our DFT code", "energy_above_hull_meV_per_atom": 49, "magnetic_order": "none"}, "notes_on_the_results": {"notes": ["The highest energy at which Cs 5p holds most of the states is −7.81 eV, and the next band begins 5.35 eV above that.", "The rest of the states lies in shells that aren't named, such as most elements' outer s, or in no orbital, as between the atoms. At the conduction-band bottom it is so large that the named shells are a poor description. Most metals' empty p shells aren't projected on, so their neighbours' counts and shares take in part of that weight."]}, "run_times": {"this_property": ["Our DFT code, r²SCAN+rVV10 single point with density of states (12 atoms, 48 k-points, 448-point k-mesh for the density of states): 95 s on 16 vCPUs (Intel Xeon)."]}}